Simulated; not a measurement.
{"series": "Core levels of the products of the adsorption of compounds of Hf on β-Si₃N₄(0001) with 6.0 OH and 6.0 NH per nm²", "what_changes": "the ligands", "about": "These values are gathered from the members' own records, and the series may have further members that aren't given here. A pair of members is compared in the methods that have both. The methods disagree on it if two put it in opposite orders, each by more than any stated margin, and it's otherwise too close to tell if one is within that margin. Signs are counted likewise. A percentage is null where the mean size is within the margin. Agreement between methods doesn't show that they're right.", "quantities": [{"quantity": "Hf 4f7/2 binding energy from the clean face's vacuum level, in eV", "methods_and_checks": ["Plane-wave PAW DFT in VASP 6.6.1, as the difference of total energies with and without a core hole, corrected on a surface for the hole's periodic images. Each functional takes the same structure, which r²SCAN+rVV10 in our DFT code relaxed, mostly from a learned potential's proposal. Each element's binding energies are tied to one measured line, so the functionals' agreement on their size shows little, and it's their changes between members that test them. The runs have a frozen core, and on our test molecules r²SCAN's 2p shifts of Al, Si, P and S were on average 6 to 7% larger than all-electron PySCF's, by up to 0.6 eV, and some metals' were off by as large a share or more. A small shift whose initial- and final-state parts nearly cancel can be off by a larger one. A member with unlike atoms of an element gives the sort that its note names. Unless the quantity names an element, that atom can be of another element from one member to the next, as the one that binds comes first. Outside metals each face has its own zero, its vacuum level, so a change of binding energy between faces includes that of their potentials, and spectra wouldn't show it as it stands. Members can differ in their site and coverage, and their own records have the known errors."], "members": [{"member": "Hf(NMe2)4", "note": "4f7/2 of Hf in C8H25HfN4, bonded to 4 N, and to O of the surface; its sort is unchecked against measurements", "r²SCAN": 20.66, "HSE06": 20.67, "PBEsol": 20.33}, {"member": "HfCp(NMe2)3", "note": "4f7/2 of Hf in C11H24HfN3, bonded to 3 N and 5 C, and to O of the surface; its sort is unchecked against measurements", "r²SCAN": 21.14, "HSE06": 21.09, "PBEsol": 20.81}, {"member": "Hf(NEtMe)4", "note": "4f7/2 of Hf in C12H33HfN4, bonded to 4 N, and to O of the surface; its sort is unchecked against measurements", "r²SCAN": 21.37, "HSE06": 21.39, "PBEsol": 21.03}], "agreement": {"margin": 0.1, "all methods": {"on_each_member's_sign": {"agree": 3, "disagree": 0}, "on_each_pair's_order": {"agree": 3, "disagree": 0}}, "HSE06 against r²SCAN": {"on_each_member's_sign": {"agree": 3, "disagree": 0}, "on_each_pair's_order": {"agree": 3, "disagree": 0}, "mean_difference": -0.00667, "mean_absolute_difference_as_percent_of_the_mean_size": 0.1, "mean_absolute_difference_in_changes_between_members_as_percent_of_their_mean_size": 9.9}, "PBEsol against r²SCAN": {"on_each_member's_sign": {"agree": 3, "disagree": 0}, "on_each_pair's_order": {"agree": 3, "disagree": 0}, "mean_difference": -0.333, "mean_absolute_difference_as_percent_of_the_mean_size": 1.6, "mean_absolute_difference_in_changes_between_members_as_percent_of_their_mean_size": 1.4}}}, {"quantity": "shift of the named atom's line from the free molecule's, in eV", "methods_and_checks": ["Plane-wave PAW DFT in VASP 6.6.1, as the difference of total energies with and without a core hole, corrected on a surface for the hole's periodic images. Each functional takes the same structure, which r²SCAN+rVV10 in our DFT code relaxed, mostly from a learned potential's proposal. Each element's binding energies are tied to one measured line, so the functionals' agreement on their size shows little, and it's their changes between members that test them. The runs have a frozen core, and on our test molecules r²SCAN's 2p shifts of Al, Si, P and S were on average 6 to 7% larger than all-electron PySCF's, by up to 0.6 eV, and some metals' were off by as large a share or more. A small shift whose initial- and final-state parts nearly cancel can be off by a larger one. A member with unlike atoms of an element gives the sort that its note names. Unless the quantity names an element, that atom can be of another element from one member to the next, as the one that binds comes first. Outside metals each face has its own zero, its vacuum level, so a change of binding energy between faces includes that of their potentials, and spectra wouldn't show it as it stands. Members can differ in their site and coverage, and their own records have the known errors."], "members": [{"member": "Hf(NMe2)4", "note": "4f7/2 of Hf in C8H25HfN4, bonded to 4 N, and to O of the surface; counted from free Hf(NMe2)4's Hf bonded to 4 N; its sort is unchecked against measurements", "r²SCAN": 0.46, "HSE06": 0.48, "PBEsol": 0.41}, {"member": "HfCp(NMe2)3", "note": "4f7/2 of Hf in C11H24HfN3, bonded to 3 N and 5 C, and to O of the surface; counted from free HfCp(NMe2)3's Hf bonded to 3 N and 5 C; its sort is unchecked against measurements", "r²SCAN": 0.69, "HSE06": 0.7, "PBEsol": 0.64}, {"member": "Hf(NEtMe)4", "note": "4f7/2 of Hf in C12H33HfN4, bonded to 4 N, and to O of the surface; counted from free Hf(NEtMe)4's Hf bonded to 4 N; its sort is unchecked against measurements", "r²SCAN": 1.23, "HSE06": 1.27, "PBEsol": 1.17}], "agreement": {"margin": 0.1, "all methods": {"on_each_member's_sign": {"agree": 3, "disagree": 0}, "on_each_pair's_order": {"agree": 3, "disagree": 0}}, "HSE06 against r²SCAN": {"on_each_member's_sign": {"agree": 3, "disagree": 0}, "on_each_pair's_order": {"agree": 3, "disagree": 0}, "mean_difference": 0.0233, "mean_absolute_difference_as_percent_of_the_mean_size": 2.9, "mean_absolute_difference_in_changes_between_members_as_percent_of_their_mean_size": 3.9}, "PBEsol against r²SCAN": {"on_each_member's_sign": {"agree": 3, "disagree": 0}, "on_each_pair's_order": {"agree": 3, "disagree": 0}, "mean_difference": -0.0533, "mean_absolute_difference_as_percent_of_the_mean_size": 6.7, "mean_absolute_difference_in_changes_between_members_as_percent_of_their_mean_size": 1.3}}}, {"quantity": "N 1s binding energy from the clean face's vacuum level, in eV", "methods_and_checks": ["Plane-wave PAW DFT in VASP 6.6.1, as the difference of total energies with and without a core hole, corrected on a surface for the hole's periodic images. Each functional takes the same structure, which r²SCAN+rVV10 in our DFT code relaxed, mostly from a learned potential's proposal. Each element's binding energies are tied to one measured line, so the functionals' agreement on their size shows little, and it's their changes between members that test them. The runs have a frozen core, and on our test molecules r²SCAN's 2p shifts of Al, Si, P and S were on average 6 to 7% larger than all-electron PySCF's, by up to 0.6 eV, and some metals' were off by as large a share or more. A small shift whose initial- and final-state parts nearly cancel can be off by a larger one. A member with unlike atoms of an element gives the sort that its note names. Unless the quantity names an element, that atom can be of another element from one member to the next, as the one that binds comes first. Outside metals each face has its own zero, its vacuum level, so a change of binding energy between faces includes that of their potentials, and spectra wouldn't show it as it stands. Members can differ in their site and coverage, and their own records have the known errors."], "members": [{"member": "Hf(NMe2)4", "note": "1s of N in C8H25HfN4, bonded to H, 2 C and Hf; its sort is unchecked against measurements", "r²SCAN": 405.75, "HSE06": 405.86, "PBEsol": 405.77}, {"member": "HfCp(NMe2)3", "note": "1s of N in C11H24HfN3, bonded to 2 C and Hf; the mean of 1 at 402.50 and 1 at 402.92 in r²SCAN; its sort is unchecked against measurements", "r²SCAN": 402.71, "HSE06": 402.73, "PBEsol": 402.89}, {"member": "Hf(NEtMe)4", "note": "1s of N in C12H33HfN4, bonded to H, 2 C and Hf; its sort is unchecked against measurements", "r²SCAN": 405.52, "HSE06": 405.61, "PBEsol": 405.54}], "agreement": {"margin": 0.1, "all methods": {"on_each_member's_sign": {"agree": 3, "disagree": 0}, "on_each_pair's_order": {"agree": 3, "disagree": 0}}, "HSE06 against r²SCAN": {"on_each_member's_sign": {"agree": 3, "disagree": 0}, "on_each_pair's_order": {"agree": 3, "disagree": 0}, "mean_difference": 0.0733, "mean_absolute_difference_as_percent_of_the_mean_size": 0.0, "mean_absolute_difference_in_changes_between_members_as_percent_of_their_mean_size": 3.0}, "PBEsol against r²SCAN": {"on_each_member's_sign": {"agree": 3, "disagree": 0}, "on_each_pair's_order": {"agree": 3, "disagree": 0}, "mean_difference": 0.0733, "mean_absolute_difference_as_percent_of_the_mean_size": 0.0, "mean_absolute_difference_in_changes_between_members_as_percent_of_their_mean_size": 5.3}}}, {"quantity": "C 1s binding energy from the clean face's vacuum level, in eV", "methods_and_checks": ["Plane-wave PAW DFT in VASP 6.6.1, as the difference of total energies with and without a core hole, corrected on a surface for the hole's periodic images. Each functional takes the same structure, which r²SCAN+rVV10 in our DFT code relaxed, mostly from a learned potential's proposal. Each element's binding energies are tied to one measured line, so the functionals' agreement on their size shows little, and it's their changes between members that test them. The runs have a frozen core, and on our test molecules r²SCAN's 2p shifts of Al, Si, P and S were on average 6 to 7% larger than all-electron PySCF's, by up to 0.6 eV, and some metals' were off by as large a share or more. A small shift whose initial- and final-state parts nearly cancel can be off by a larger one. A member with unlike atoms of an element gives the sort that its note names. Unless the quantity names an element, that atom can be of another element from one member to the next, as the one that binds comes first. Outside metals each face has its own zero, its vacuum level, so a change of binding energy between faces includes that of their potentials, and spectra wouldn't show it as it stands. Members can differ in their site and coverage, and their own records have the known errors."], "members": [{"member": "Hf(NMe2)4", "note": "1s of C in C8H25HfN4, bonded to 3 H and N; the mean of 6 at 290.69 and 2 at 291.43 in r²SCAN; its sort is unchecked against measurements", "r²SCAN": 290.88, "HSE06": 290.91, "PBEsol": 290.82}, {"member": "HfCp(NMe2)3", "note": "1s of C in C11H24HfN3, bonded to 3 H and N; its sort is unchecked against measurements", "r²SCAN": 290.72, "HSE06": 290.72, "PBEsol": 290.68}, {"member": "Hf(NEtMe)4", "note": "1s of C in C12H33HfN4, bonded to 3 H and N; the mean of 3 at 290.90 and 1 at 291.68 in r²SCAN; its sort is unchecked against measurements", "r²SCAN": 291.09, "HSE06": 291.13, "PBEsol": 291.05}], "agreement": {"margin": 0.1, "all methods": {"on_each_member's_sign": {"agree": 3, "disagree": 0}, "on_each_pair's_order": {"agree": 3, "disagree": 0}}, "HSE06 against r²SCAN": {"on_each_member's_sign": {"agree": 3, "disagree": 0}, "on_each_pair's_order": {"agree": 3, "disagree": 0}, "mean_difference": 0.0233, "mean_absolute_difference_as_percent_of_the_mean_size": 0.0, "mean_absolute_difference_in_changes_between_members_as_percent_of_their_mean_size": 10.8}, "PBEsol against r²SCAN": {"on_each_member's_sign": {"agree": 3, "disagree": 0}, "on_each_pair's_order": {"agree": 3, "disagree": 0}, "mean_difference": -0.0467, "mean_absolute_difference_as_percent_of_the_mean_size": 0.0, "mean_absolute_difference_in_changes_between_members_as_percent_of_their_mean_size": 5.4}}}]}